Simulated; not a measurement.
{"formula": "CmSCl", "space_group": "P2_1/c", "property": "band gap", "method": {"name": "HSE06, without phonons or spin–orbit coupling, but for the values that name the coupling", "program": "dft", "known_error": "We have no test on such magnets, and in our tests on four magnetic dioxides of actinides HSE06 missed the measured gap by 0.3 eV on average."}, "notes": ["That is with the moments along c, and is only an estimate, since a magnet's band edges may be other states in the two methods.", "Coordinates of k are in the reciprocal axes of the conventional cell.", "The remaining notes are on the crystal's structure and ground state.", "Nearly all the compounds of Cm from which the hull is built are copies of like elements' compounds, so a missing competing phase is likelier than usual.", "r²SCAN+rVV10 can choose the wrong magnetic order, or give one to a crystal that really has none."], "structure": {"cell": {"a": 6.728, "b": 6.82, "c": 6.863, "beta": 100.38}, "sites": [["Cm", "4e", 0.1899, 0.0432, 0.292], ["S", "4e", 0.063, 0.742, 0.511], ["Cl", "4e", 0.4307, 0.1494, 0.6771]], "relaxed_in": "r²SCAN+rVV10", "starting_structure": "a guess, made by putting other elements into another crystal's structure, with its cell estimated from like compounds, by learned potentials and a fit to DFT's volumes"}, "values": {"band_gap_eV": 3.69, "gap_type": "indirect", "valence_top_at": "zone-boundary point k = (0, 0.5, 0)", "conduction_bottom_at": "zone-boundary point k = (0.5, 0, 0)", "least_direct_gap_eV": 3.8, "least_direct_gap_at": "zone-boundary point k = (0.5, 0, 0)", "band_gap_with_spin_orbit_eV": 3.55}, "ground_state": {"method": "r²SCAN+rVV10", "program": "dft", "energy_above_hull_meV_per_atom": 7, "band_gap_eV": 2.78, "band_gap_with_spin_orbit_eV": 2.64, "magnetic_order": "antiferromagnetic"}, "notes_on_the_results": {"notes": ["The gap with spin–orbit coupling is HSE06's, less the 0.14 eV that the coupling takes from the gap in r²SCAN+rVV10 on this structure."]}, "run_times": {"this_property": ["HSE06 single point with band energies (12 atoms, 3×3×3 k-mesh, bands at 9 k-points, spin-polarised): 6.7 min on 16 vCPUs (Intel Xeon)."]}}